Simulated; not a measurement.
{"formula": "C7H10N2", "space_group": "P2_1/c", "property": "Bader charges", "method": {"name": "r²SCAN+rVV10, with Bader's analysis of the density", "program": "our DFT code", "known_error": "In our tests on over 100 crystals, our DFT code's and VASP's mean charges of an element differed by 0.01 e in the median, and by about 0.3 e at most, in perchlorates, where our DFT code's match a calculation with all the electrons."}, "notes": ["Sites are numbered by element in the order of the structure's list, and are given only where an element's atoms differ by 0.05 e or more.", "A Bader charge is not an oxidation state: in a salt it's usually smaller, and in an alloy it also counts how the atoms share the space.", "Our own script averages the atoms' charges, and gives any maximum of the density on a bond between two like atoms of a non-metal or metalloid to those atoms.", "The remaining notes are on the crystal's structure and ground state.", "In a crystal of molecules, the gap in r²SCAN+rVV10 was typically 35 to 45% narrower than by G₀W₀ in our tests."], "structure": {"cell": {"a": 11.506, "b": 7.467, "c": 7.603, "beta": 89.79}, "sites": [["C", "4e", 0.0984, 0.1721, 0.3302], ["C", "4e", 0.1572, 0.5563, 0.6036], ["C", "4e", 0.1883, 0.0594, 0.2398], ["C", "4e", 0.2391, 0.6629, 0.5196], ["C", "4e", 0.3046, 0.0664, 0.2939], ["C", "4e", 0.3546, 0.6537, 0.5717], ["C", "4e", 0.3886, 0.5401, 0.7077], ["H", "4e", 0.0128, 0.1514, 0.2725], ["H", "4e", 0.0668, 0.5631, 0.5649], ["H", "4e", 0.0918, 0.1404, 0.4708], ["H", "4e", 0.1188, 0.1848, 0.8219], ["H", "4e", 0.2141, 0.7507, 0.4128], ["H", "4e", 0.2768, 0.2417, 0.4961], ["H", "4e", 0.42, 0.7313, 0.5022], ["H", "4e", 0.4022, 0.1302, 0.5095], ["H", "4e", 0.4397, 0.0987, 0.8167], ["H", "4e", 0.4671, 0.5905, 0.208], ["N", "4e", 0.3414, 0.1824, 0.4266], ["N", "4e", 0.504, 0.5351, 0.7665]], "relaxed_in": "r²SCAN+rVV10", "starting_structure": "a measured one from the Crystallography Open Database"}, "values": {"mean_charges_e": {"C": 0.08, "H": 0.19, "N": -1.23}, "charges_of_unlike_sites_e": {"C1": -0.03, "C2": -0.06, "C3": -0.02, "C4": -0.05, "C5": 0.4, "C6": -0.06, "C7": 0.39, "H1": 0.02, "H2": 0.02, "H3": 0.02, "H4": 0.02, "H5": 0.06, "H6": 0.41, "H7": 0.04, "H8": 0.44, "H9": 0.44, "H10": 0.4}, "mean_basin_volumes_Å3": {"C": 10.2, "H": 5.4, "N": 15.1}}, "ground_state": {"method": "r²SCAN+rVV10", "program": "our DFT code", "energy_above_hull_meV_per_atom": 105, "magnetic_order": "none"}, "notes_on_the_results": {"notes": ["The basins leave out 5% of the cell, where the density is under 0.001 electrons per bohr³.", "The remaining notes are on the crystal's structure and ground state.", "Its volume ends 8% smaller than in the measured structure from which it began. The calculation leaves out thermal and zero-point expansion."]}, "run_times": {"this_property": ["Our DFT code, r²SCAN+rVV10 single point with Bader charges (76 atoms, 75 k-points): 33 s on 16 vCPUs (Intel Xeon)."]}}